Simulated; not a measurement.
{"formula": "BaGa2Ge2O8", "space_group": "P2_1/c", "property": "point defect", "of": {"defect": "K on Ba's site"}, "method": {"name": "DD-RSH-CAM supercell at one k-point, with the atoms held where r²SCAN left them after a search in PBEsol, and corrected for its size", "program": "VASP 6.6.1, with our DFT code for the band gap and the permittivities, and pydefect 0.10.1 for the correction", "known_error": "Four deep acceptors' levels were 0.4 to 1.2 eV deeper than measured."}, "notes": ["Charges from +1 to −1 were calculated, in a supercell of 104 atoms whose images lie 12.8 Å apart. There, at one mean-value k-point, away from Γ, VASP relaxed ten defect structures with PBEsol, and then, with r²SCAN, the best at each charge that the defect held. A relaxation stops, often at its first step in the second functional, once it is predicted to gain under 4 meV more in the first or 8 meV in the second, and that gain is counted. One that runs out of steps may have up to 50 meV left. The size correction (after Kumagai and Oba) uses a static permittivity of 7.1 to 7.3 by axis.", "VASP then ran DD-RSH-CAM on four of the defect's structures and on the perfect cell, with the atoms held. Those are the states that were stable in r²SCAN or might become so, and the hybrid hasn't tested any other charge. The valence-band top is the perfect cell's highest level, moved by r²SCAN's step from its k-point to the true top, and the gap of 7.8 eV is DD-RSH-CAM's by our DFT code. DD-RSH-CAM's share of exact exchange falls from 100% at short range to 35% at long range, which is the inverse of the crystal's electronic permittivity, and is half way between at 0.4 Å.", "This K has no valence electron left to give once the defect's charge is −1, so at +1 the further holes are on the host's atoms. Only the nearest neighbours are listed, so longer bonds may be left out.", "The remaining notes are on the crystal's structure and ground state.", "The gap in r²SCAN is typically 20 to 30% too narrow, by our tests."], "caution": "Some of these results are doubtful; see the notes after them.", "values": {"host_band_gap_eV": 7.81, "stable_charges": [1, 0, -1], "further_charges_may_be_stable": true, "transition_levels": [{"charges": "+1/0", "above_valence_band_eV": 0.98, "below_conduction_band_eV": 6.83}, {"charges": "0/-1", "above_valence_band_eV": 2.8, "below_conduction_band_eV": 5.01}]}, "structure": {"cell": {"a": 8.794, "b": 9.954, "c": 9.372, "beta": 90.32}, "sites": [["Ba", "4e", 0.2499, 0.0879, 0.1087], ["Ga", "4e", 0.0712, 0.6919, 0.0615], ["Ga", "4e", 0.4328, 0.0798, 0.7288], ["Ge", "4e", 0.0628, 0.0835, 0.7355], ["Ge", "4e", 0.4386, 0.6961, 0.065], ["O", "4e", 0.006, 0.0771, 0.3027], ["O", "4e", 0.0587, 0.6336, 0.6257], ["O", "4e", 0.0629, 0.1916, 0.5898], ["O", "4e", 0.2447, 0.0879, 0.8137], ["O", "4e", 0.2609, 0.6433, 0.0065], ["O", "4e", 0.4297, 0.1906, 0.5746], ["O", "4e", 0.4411, 0.6363, 0.624], ["O", "4e", 0.4928, 0.0896, 0.2992]], "relaxed_in": "r²SCAN", "starting_structure": "a measured one from the Crystallography Open Database"}, "ground_state": {"method": "r²SCAN", "program": "our DFT code", "energy_above_hull_meV_per_atom": 0, "magnetic_order": "none"}, "notes_on_the_results": {"notes": ["As the Fermi level rises through the gap, the defect's charge goes from +1 to 0, then −1. (+1/0) lies 0.98 eV above the valence-band top and 6.83 eV below the conduction-band bottom. (0/−1) lies 2.80 eV above the valence-band top and 5.01 eV below the conduction-band bottom.", "Counting from the valence-band top, the study from r²SCAN's energies, in HSE06's gap of 5.3 eV, has (0/−1) at 1.61 eV. That puts (0/−1) 3.71 eV below HSE06's conduction-band bottom. That study's energy at a charge of 0 isn't plain r²SCAN's, whose self-interaction tends to spread a carrier. The trapped hole's energy is taken from its orbital, as calculated in the same structure without that carrier.", "At a charge of −1, it has 7 O at 2.74 to 2.86 Å, where Ba had 7 O at 2.73 to 2.82 Å. At a charge of 0, with one unpaired electron and 88% of the atoms' spin on one O, it has 7 O at 2.71 to 2.89 Å, where Ba had 7 O at 2.73 to 2.82 Å. At a charge of +1, it has 8 O at 2.64 to 3.18 Å, where Ba had 7 O at 2.73 to 2.82 Å, and lies 0.3 Å off the site, and one O atom has moved 1.3 Å off its site, and two O have formed a bond of 1.55 Å.", "At a charge of +1, DD-RSH-CAM leaves a force of 2.7 eV/Å, net of any in the perfect cell, on an atom, so that state might gain up to some tenths of an eV by relaxing. With self-interaction taken out, the study in r²SCAN traps a hole 1.61 eV from the valence-band top, at a charge of 0. Methods can differ by half an eV or more on such a carrier, even on one structure.", "No starting structure put a second hole into the first one's distortion, so a state with two may lie lower than any here, which would deepen its level or add one.", "In the study in r²SCAN, the last hole at a charge of +1 is bound hardly more deeply, if at all, than one that traps itself in the perfect crystal, which gains 0.92 eV with its self-interaction avoided. So it may belong or pass to the host, and that charge may not be stable. In our tests on nine oxides of Zn, Cd or main-group metals, DD-RSH-CAM's gap was always wider than the measured one, by 0.7 eV on average. So this gap may be too wide, and levels may lie nearer one edge or both than is given.", "The remaining notes are on the crystal's structure and ground state.", "An estimate puts this formula's other structure higher. It rests on a stored DFT result in our DFT code's r²SCAN+rVV10, shifted by a fit to the scale of our DFT code's r²SCAN. Only the shift depends on a structure that a learned potential relaxed."]}, "run_times": {"this_property": ["Our DFT code, r²SCAN DFPT permittivity and Born charges with their ground state (52 atoms, 16 k-points, further k-points of its own for the field's response): 69 s on 16 vCPUs (AMD EPYC).", "Our DFT code, RPA@r²SCAN dielectric matrix at one q-point with its ground state (52 atoms, 1 k-point, 3,422 empty bands, 100 eV screening cutoff): 4.3 min on 16 vCPUs (AMD EPYC).", "Our DFT code, DD-RSH-CAM single point (52 atoms, 8 k-points): 4.7 min on 32 vCPUs (AMD EPYC).", "Our DFT code, DD-RSH-CAM's screened stand-in single point with band energies (52 atoms, 8 k-points, bands at 1 k-point): 4.8 min on 32 vCPUs (AMD EPYC).", "Our DFT code, r²SCAN single point (52 atoms, 16 k-points): 18 s on 16 vCPUs (AMD EPYC).", "Our DFT code, HSE06 single point with band energies (52 atoms, 8 k-points, bands at 1 k-point): 3.6 min on 32 vCPUs (AMD EPYC).", "Our DFT code, r²SCAN single point with band energies (52 atoms, 24 k-points, bands at 4 k-points): 23 s on 16 vCPUs (AMD EPYC).", "Our DFT code, r²SCAN DFPT Γ-point phonons, permittivity and Born charges with their ground state (52 atoms, 16 k-points, further k-points of its own for the field's response): 4.8 min on 16 vCPUs (AMD EPYC).", "pydefect, finite-size charge corrections, 20 runs: 2 to 3 s each on 4 vCPUs, summing to 53 s.", "Its runs, timed or not, include those on the perfect crystal, and the semilocal search for the defect's structures."]}}